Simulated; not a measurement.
{"title": "Diffusion of W through AuAl₂, by Al vacancies", "series": ["Guests in AuAl₂, on the Al site", "W in intermetallic compounds, on a host atom's site"], "method": "Plane-wave PAW DFT in our DFT code, in a neutral periodic cell of the ideal crystal, of fixed size, at 0 K, with no zero-point energy or spin–orbit coupling. The learned potential PET-MAD-S 1.6 proposed starting structures, and gives none of the values. r²SCAN relaxed them with quicker settings: a 2×2×2 k-mesh, a smearing of 0.2 eV, coarser grids, larger cores for a host's late metals, and plane waves that fade out around 390 eV. r²SCAN's energies are single points at those structures, on a 6×6×6 mesh (interpolated from a coarser one) with that cutoff at 450 eV and a search for lower electronic and magnetic states, and are extrapolated from a smearing of 0.1 eV to none. PBEsol, RPBE and optB86b-vdW gave single points on the coarse mesh, with spin only where r²SCAN has moments and with those structures stretched to each one's own lattice, and take r²SCAN's correction for the mesh.", "search": "The potential found 17 forms and tried 94 paths between them. r²SCAN then made 15 relaxations, screened the saddles that could matter by single points, and made 6 climbing-image elastic bands, from bent starts. No saddle's vibrations were calculated. The search allows one vacancy, within 5.5 Å of the guest, and at most one host atom on a wrong site, so it leaves out clusters of vacancies. This is diffusion through the perfect lattice, while in a real film grain boundaries are often much faster.", "definitions": "The migration barrier is the highest saddle of the lowest path found on which the guest can travel without end, over the defect's lowest form. The pair has to travel as a whole, so the vacancy must also get round the guest, or leave it and come back. A binding energy is positive where the two attract. The activation energies are the highest saddle over the lone guest on its site, with and without the cost of making the vacancy, and hold at low temperature while few guests are paired. But where a vacancy costs less than the binding energy, most guests on these sites are paired in equilibrium, so the one with equilibrium vacancies counts from the pair, and equals the migration barrier. Clusters aren't allowed for. A guest that prefers another sort of site has to pay that difference too. A removed host atom goes to a reservoir at either of two limits. Each is where the host meets that pure element (face-centred cubic Au; face-centred cubic Al) or, if that comes first, where the other element's vacancies cost nothing. Each method has its own limits, which are named as in r²SCAN. These are outer bounds, which ignore antisites, the host's other compounds and any that the guest would form. A relaxation volume is by how much the defect would swell a free crystal, and directions are on the conventional cell's three axes.", "known_errors": "Against measurements, the main method's activation energies with equilibrium vacancies, taken at a pure element's chemical potential or midway between the two and not at these records' narrower limits, were 51% off on average (2.25 eV, and at worst 101% too high, for Mo in MoSi₂) for 10 cases in TiC, ZrC, NbC, NiAl, MoSi₂, TiSi₂, CoSi₂ and TiN, and 9 were too high. That misses our mark for the values. The other functionals erred alike. The cell's size and the search's limits explain a part. The rest, which wasn't tested, is probably that real samples are off stoichiometry, and diffuse by clusters of defects or along boundaries. So diffusion in a real film may be many decades faster. The barrier wasn't checked apart from the other terms. In tests, a final mesh 1.6 times as dense moved 9 barriers by 0.01 eV on average (0.4% of their size, and 0.03 eV at most), and 21 vacancies' formation energies by 0.03 eV on average (1.4% of their size, and 0.13 eV at most). Cells of twice the size moved 14 barriers by 0.09 eV on average (3.0% of their size, and 0.39 eV at most), and 12 vacancies' formation energies by 0.07 eV on average (2.3% of their size, and 0.29 eV at most). VASP in our DFT code's place moved 7 barriers by 0.01 eV on average (0.3% of their size, and 0.02 eV at most), and 4 vacancies' formation energies by 0.01 eV on average (0.3% of their size, and 0.02 eV at most). The search can miss a lower path or form. Of 53 routes that a test searched again, twice as hard and with other potentials, 4 ended with a saddle or a resting form over 0.1 eV lower, and 2 with one that much higher, by up to 23% of the barrier. Binding energies are less sure in proportion. The denser mesh moved 7 of them by 0.03 eV on average (9% of their size, and 0.06 eV at most), and the larger cells moved 10 by 0.04 eV (10%, and 0.14 eV at most).", "host": {"name": "AuAl₂", "structure": "fluorite", "space_group": "Fm-3m (225)", "r²SCAN lattice constants, Å": [6.012, 6.012, 6.012], "r²SCAN bulk modulus, GPa": 118, "supercell": "96 sites, at least 12.02 Å from their images", "formation energy, eV per atom": {"r²SCAN": -0.48, "PBEsol": -0.45, "RPBE": -0.42, "optB86b-vdW": -0.44}, "r²SCAN mean Bader charges, e": {"Au": -3.81, "Al": 1.9}, "r²SCAN chemical potentials, in eV from the pure elements'": {"Au-rich": {"Au": 0.0, "Al": -0.73}, "Al-rich": {"Au": -1.45, "Al": 0.0}}}, "values": {"migration barrier, eV": {"r²SCAN": 2.29, "PBEsol": 2.2, "RPBE": 2.22, "optB86b-vdW": 2.15}, "vacancy's formation energy, eV": {"against pure Al": {"r²SCAN": 1.9, "PBEsol": 1.92, "RPBE": 1.49, "optB86b-vdW": 1.74}, "Au-rich": {"r²SCAN": 1.18, "PBEsol": 1.24, "RPBE": 0.86, "optB86b-vdW": 1.08}, "Al-rich": {"r²SCAN": 1.9, "PBEsol": 1.92, "RPBE": 1.49, "optB86b-vdW": 1.74}}, "activation energy with equilibrium vacancies, eV": {"Au-rich": {"PBEsol": 2.56, "RPBE": 2.22, "optB86b-vdW": 2.32}, "Al-rich": {"PBEsol": 3.24, "RPBE": 2.66, "optB86b-vdW": 2.98}}, "binding energy of the lowest pair, eV": {"RPBE": 1.04, "optB86b-vdW": 0.91}, "activation energy at a fixed concentration of vacancies, eV": {"PBEsol": 1.32, "RPBE": 1.18, "optB86b-vdW": 1.24}, "r²SCAN binding energy of a pair 5.21 Å apart, partly with the quicker settings, eV": -0.09, "the path's highest hop that moves the guest": {"in which": "the guest moves 2.5 Å", "its top over the lowest pair, eV": {"r²SCAN": 2.29, "PBEsol": 2.2, "RPBE": 2.23, "optB86b-vdW": 2.15}}, "directions": "That barrier is for travel in all three dimensions."}, "rates": {"about": "Each is log₁₀ of a rate in s⁻¹, as ν exp(−E/kT) with that functional's energy. ν is 2.9 THz, the frequency in a sine-shaped well of the limiting hop's r²SCAN height, length and mass. That leaves out the entropy and the number of equivalent hops, which can add two or more decades, and an error of 0.1 eV is 0.75 decades at 400 °C.", "one pair's passages over the highest saddle": {"100 °C": {"r²SCAN": -18.5, "PBEsol": -17.3, "RPBE": -17.5, "optB86b-vdW": -16.6}, "400 °C": {"r²SCAN": -4.7, "PBEsol": -4.0, "RPBE": -4.1, "optB86b-vdW": -3.6}, "800 °C": {"r²SCAN": 1.7, "PBEsol": 2.1, "RPBE": 2.1, "optB86b-vdW": 2.4}}}, "the lowest form, in r²SCAN": {"form": "The guest lies off the sites, 2.6 Å from the nearest. Empty sites: Al (2.6 Å from the guest), Al (2.6 Å from the guest).", "guest's nearest atoms' distances, Å": {"Al": [2.66, 2.66, 2.67, 2.67, 2.67, 2.67], "Au": [2.99, 2.99, 2.99, 2.99, 2.99, 2.99]}, "guest's Bader charge, e": -0.83, "guest's Bader volume, Å³": 22.9, "guest's moment, μB": 0.0, "relaxation volume, Å³": -2.5, "atoms around the guest (x y z from it, Å)": "Al -1.57 -1.57 1.47; Al 1.47 -1.57 -1.57; Al -1.46 1.58 1.57; Al 1.57 -1.46 1.57; Al -1.57 1.47 -1.57; Al 1.58 1.57 -1.47; Au 0.00 -2.99 0.00; Au -2.99 0.00 0.00; Au 0.00 0.00 -2.99; Au 0.00 0.00 2.99; Au 2.99 0.00 0.00; Au 0.00 2.99 0.00"}, "the highest saddle, in r²SCAN": {"on a hop in which": "the guest moves 2.5 Å", "guest's nearest atoms' distances, Å": {"Au": [2.58, 2.58, 2.75], "Al": [2.77, 2.79, 3.26, 3.28]}, "guest's Bader charge, e": 0.45, "guest's Bader volume, Å³": 23.1, "guest's moment, μB": 1.59, "relaxation volume, Å³": 0.7, "guest's moment in the other methods, μB": {"PBEsol": 0.0, "RPBE": 1.22, "optB86b-vdW": 0.0}}, "path": {"about": "Energies here are r²SCAN's with the quicker settings, over form A, which is the lowest with the final ones. These hops can be repeated without end, and each round advances the guest by 3.01 Å along [1 0 0] on average.", "forms": {"A": {"energy, eV": 0.0, "form": "The guest lies off the sites, 2.6 Å from the nearest. Empty sites: Al (2.6 Å from the guest), Al (2.6 Å from the guest)."}, "B": {"energy, eV": 0.01, "form": "The guest lies off the sites, 2.58 Å from the nearest. Empty sites: Al (2.6 Å from the guest), Al (2.6 Å from the guest)."}, "C": {"energy, eV": 0.35, "form": "The guest lies off the sites, 2.52 Å from the nearest. Empty sites: Al (2.5 Å from the guest), Al (2.5 Å from the guest)."}, "D": {"energy, eV": 0.94, "form": "The guest is on a site of Al, 0.02 Å from its centre. Empty site: Al (3.0 Å from the guest)."}}, "hops": [{"from": "A", "to": "B", "in which": "an atom of Al moves 2.95 Å", "top, eV": 0.99}, {"from": "B", "to": "C", "in which": "an atom of Al moves 3.03 Å", "top, eV": 1.33}, {"from": "C", "to": "D", "in which": "the guest moves 2.5 Å", "top, eV": 2.32}, {"from": "D", "to": "C", "in which": "the guest moves 2.5 Å", "top, eV": 2.32}, {"from": "C", "to": "B", "in which": "an atom of Al moves 3.03 Å", "top, eV": 1.33}, {"from": "B", "to": "A", "in which": "an atom of Al moves 2.95 Å", "top, eV": 0.99}]}, "run_times": ["r²SCAN relaxation of the perfect supercell, in our DFT code (96 atoms): 43 s on 16 vCPUs (AMD EPYC).", "r²SCAN single points at the full cutoff, on the fine mesh with a search for lower electronic states, and on the coarse mesh, in our DFT code, 6 runs (95 to 96 atoms): 24 to 38 s each on one H100.", "single points in PBEsol, RPBE, optB86b-vdW, in our DFT code, 4 runs (95 to 96 atoms): 11 to 54 s each on one H100.", "relaxations of a reference crystal or molecule in each functional, in our DFT code, 8 runs (1 to 3 atoms): 5 to 14 s each on 8 vCPUs (AMD EPYC, Intel Xeon).", "a search for forms and paths with the learned potential PET-MAD-S 1.6, which only proposes structures (95 atoms): 1,560 s on 8 vCPUs (AMD EPYC).", "a stretch of the search for the lowest path, which is many r²SCAN relaxations and elastic bands, in our DFT code (95 atoms): 334 s on one H100.", "a search for single sites' forms with the learned potential PET-MAD-S 1.6, which only proposes structures, 2 runs (95 to 96 atoms): 46 to 202 s each on 4 vCPUs (Intel Xeon).", "r²SCAN relaxations of one site, in our DFT code, 2 runs (95 to 96 atoms): 123 to 195 s each on 8 vCPUs (AMD EPYC, Intel Xeon)."]}